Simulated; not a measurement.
{"formula": "Sr2ThF8", "space_group": "I4/mmm", "property": "refractive index and optical absorption", "method": {"name": "r²SCAN by independent particles, moved to HSE06's gap, without excitons, local fields, phonons or spin–orbit coupling", "program": "dft", "known_error": "In our tests on 54 crystals with direct gaps over 1.2 eV, it missed the refractive index measured below the gap by 3% on average, while Abbe numbers were about a quarter too high, and absorption near the edge was often only half the measured."}, "notes": ["The onsets rest on HSE06's gap, which is too narrow in such halides, and leave out excitons, which lower a real edge and so take back part of that error. In our tests on five, that gap lay from 1.5 eV under the measured edge of absorption to 0.3 above it.", "The remaining notes are on the crystal's structure and ground state.", "The gap of a halide in r²SCAN is typically 25 to 35% too narrow, by our tests."], "structure": {"cell": {"a": 5.88, "c": 11.22}, "sites": [["Sr", "4d", 0, 0.5, 0.25], ["Th", "2a", 0, 0, 0], ["F", "16m", 0.224, 0.224, 0.1258]], "relaxed_in": "r²SCAN", "starting_structure": "a calculated one, made by putting other elements into a structure from the Materials Project or the Crystallography Open Database and relaxing it with the learned potential PET-OMat"}, "values": {"refractive_index_at_long_wavelengths": 1.46, "electronic_permittivity": 2.13, "refractive_index_at_589_nm": 1.47, "refractive_index_at_589_nm_by_polarisation": {"across c": 1.46, "along c": 1.47}, "birefringence_at_long_wavelengths": 0.007, "birefringence_at_589_nm": 0.007, "abbe_number": 93, "onset_of_direct_absorption_at_1_per_μm_eV": 9.35, "onset_above_band_gap_eV": 0.29, "onset_of_direct_absorption_at_10_per_μm_eV": 9.49, "direct_absorption_at_589_nm_per_μm": 0, "efficiency_of_an_ideal_solar_cell_0.5_μm_thick_by_direct_absorption_percent": 0.0}, "ground_state": {"method": "r²SCAN", "program": "dft", "energy_above_hull_meV_per_atom": 63, "magnetic_order": "none"}, "notes_on_the_results": {"notes": ["Every transition is moved up by 1.36 eV, which makes the least direct gap 9.07 eV, as in HSE06. That is also its band gap.", "The transition across r²SCAN's least direct gap, at Γ, is forbidden or nearly so: its Kane energy 2|p|²/m is under 0.01 eV. The first transition at that point whose mean Kane energy is 1 eV or more lies 0.39 eV higher.", "The polarisations' onsets lie close together: their spread, from where one reaches 1 per μm to where all do, is 0.02 eV.", "Up to 16 eV, the mean ε₂, smoothed by 0.1 eV, has peaks of 1.8 at 9.7 eV, 2.1 at 11.5 eV, 2.6 at 13.3 eV and 2.0 at 15.7 eV."]}, "run_times": {"this_property": ["HSE06 single point with band energies (11 atoms, 32 k-points, bands at 4 k-points): 11 s on 16 vCPUs (AMD EPYC).", "r²SCAN single point with independent-particle optics (11 atoms, 5×5×5 k-mesh, 114 bands, k·p interpolation between the k-points): 62 s on 4 vCPUs (Intel Xeon).", "r²SCAN single point with independent-particle optics (11 atoms, 5×5×5 k-mesh, 1 k-point for the optics, 54 empty bands): 29 s on 4 vCPUs (Intel Xeon).", "Together these used 9.0 vCPU-minutes."]}}